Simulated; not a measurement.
{"subject": "Ge with C on 1.56% of the Ge sites (6.8×10²⁰ cm⁻³)", "series": ["Dopants on 1.56% of the Ge sites of Ge (6.8×10²⁰ cm⁻³)", "C in Ge"], "host": {"name": "Ge", "space_group": "Fd-3m", "conventional_vectors_ang": {"a": [5.676, 0.0, 0.0], "b": [0.0, 5.676, 0.0], "c": [0.0, 0.0, 5.676]}, "about": "Its lattice was relaxed beforehand in our DFT code, with r²SCAN. Its conduction edge is taken at L, whose valleys hold nearly all of its electrons, though at this lattice most of these methods put the valley at Γ a little lower.", "conduction_edge_at": "L", "valence_edge_at": "Γ"}, "cell": {"about": "One neutral dopant in a periodic cell with the undoped lattice, so the dopants form an ordered array, all of them substitutional, with no pairs, clusters or compensating defects. It doesn't show whether so much can be dissolved, or how much of it would be active in a real sample. In particular, one neutral dopant can't form a negative DX centre by taking another's electron.", "formula": "Ge63C", "nearest_dopants_apart_ang": 11.4, "vectors_ang": [[11.353, 0.0, 0.0], [0.0, 11.353, 0.0], [0.0, 0.0, 11.353]]}, "structure": {"method": "r²SCAN in VASP 6.6.1 (our patched build), on a k-mesh of 3×3×3, through Γ, with our own optimiser. PBEsol first relaxed 6 starts with no symmetry in a cell of 64 atoms: the dopant on its site, with its neighbours moved out or in, with a bond broken in either of two ways, and shaken. r²SCAN then relaxed the lowest few there, each with the symmetry that it nearly had, and the best once more with no symmetry and a bond stretched. A form with less symmetry is taken only if it's lower by about 0.03 eV. In r²SCAN, a dopant whose valence differs from the replaced atom's began with a moment, and unless one is given lost it, or was lower without it. A hybrid's own relaxation, which wasn't run, might trap a carrier that this leaves free.", "site": "Ge site, beside 4 Ge", "point_group": "-43m", "keeps_the_site's_symmetry": true, "dopant's_move_ang": 0.0, "bonds_ang": ["Ge 2.122", "Ge 2.122", "Ge 2.122", "Ge 2.122"], "the_replaced_atom's_bonds_ang": ["Ge 2.458", "Ge 2.458", "Ge 2.458", "Ge 2.458"], "atoms_near_the_dopant_ang": ["C 0.000 0.000 0.000", "Ge -1.225 -1.225 -1.225", "Ge -1.225 1.225 1.225", "Ge 1.225 -1.225 1.225", "Ge 1.225 1.225 -1.225", "Ge 0.010 2.775 2.775", "Ge -0.010 2.775 -2.775", "Ge -0.010 -2.775 2.775", "Ge 0.010 -2.775 -2.775", "Ge 2.775 0.010 2.775", "Ge 2.775 -0.010 -2.775", "Ge 2.775 2.775 0.010", "Ge 2.775 -2.775 -0.010", "Ge -2.775 -0.010 2.775", "Ge -2.775 0.010 -2.775", "Ge -2.775 2.775 -0.010", "Ge -2.775 -2.775 0.010"]}, "lattice_strain": {"method": "r²SCAN in VASP 6.6.1 (our patched build): the doped cell's stress, less the undoped cell's and corrected for the plane waves' cutoff and the forces left on its atoms, over the host's stiffness. This is the strain that would free the cell, to first order, averaged over the dopant's orientations. It includes the free carriers' own effect. The bands below are at the undoped lattice, and the gap's further change is the undoped host's under this strain, in r²SCAN.", "known_error": "Against measured lattices, for 17 dopants in Si, Ge, diamond, GaAs, GaSb and two oxides, the median error in the strain over the dopants' density was 0.25 Å³, or 9%, with every sign right, which passed our check. In those oxides, Nb's in SrTiO₃ was 1% too large, and Sn's in In₂O₃ 37% too small. It has no layered host.", "mean_linear_strain_percent": -0.579, "linear_strain_over_the_dopants'_density_ang3": -8.47, "gap's_further_change_eV": 0.059}, "bands": {"method": "Each method is a self-consistent run in VASP 6.6.1 (our patched build) on the structure above, with a Gaussian smearing of 0.08 eV and no spin–orbit coupling. Our own script unfolds its orbitals by projecting them on the host's Bloch states. A doped cell's band edge is where most of the weight of the host's edge state has gone, so the dopant's own states may lie in the gap beyond it. Where the dopant splits degenerate states, an edge or valley is the mean of those that fold onto one k-point of the cell. Changes are from the same cell with no dopant, and an edge's own shift is against the mean potential at the cores of the host's atoms beyond the dopant's neighbours. A share on an atom is that of the weight within all the atoms' spheres. Carriers count as free where over half of their orbital (or 35%, if that gives a whole number of them) lies on the host's few states nearest the edge, or nearly all on its nearest dozen, and the edge itself holds some. Two filled orbitals that share one such state evenly count as one. The plane waves reach 430 eV, with the PAW files C_GW and Ge_GW. The array folds host states near the conduction edge onto each other, and the dopant's self-consistent potential mixes them. The scattering potential is the root-mean-square matrix element between those that first become nearly level, about 0.02 eV from the edge and 0.96 Å⁻¹ apart, times the cell's volume. Where a second band is nearly level at the same wavevector, the mean includes the element with it too, which may be zero by symmetry. In the Born approximation the rate of scattering between them goes as its square. It isn't a mobility, and says nothing of scattering between other states. It's left out where the dopant mixes them strongly with further levels.", "known_error": "It missed our check on the differences between one host's dopants. In our tests on F in ZnO and Al in Si, a cutoff of 620 eV with finer grids moved the meta-GGAs' change of gap, Fermi level and mass by at most 1%. For Al in 54 atoms of Si, a finer k-mesh moved HSE06's by 3%, 1% and under 1%. The array's shape matters. For 147 dopants in two shapes of cell, scaled to one concentration, r²SCAN's change of gap differed by a median of 0.012 eV (28% of it), and for one in ten by over 0.04 eV, or more than its own size.", "HSE06, a screened hybrid": {"k_mesh": "2×2×2, shifted off Γ", "spin": "It was run without spin.", "outcome": "It gives no free carriers.", "undoped_gap_eV": 0.734, "gap_change_eV": -0.068, "conduction_edge": {"shift_eV": -0.086, "weight_kept_percent": 95, "on_the_dopant_percent": 1.1, "split_between": [{"shift_eV": -0.557, "weight_percent": 11}, {"shift_eV": -0.034, "weight_percent": 71}, {"shift_eV": 0.024, "weight_percent": 12}]}, "valence_edge": {"shift_eV": -0.017, "weight_kept_percent": 97, "on_the_dopant_percent": 1.2}, "gap_between_the_cell's_filled_and_empty_bands_at_the_k_points_run_eV": 0.194, "next_valleys": [{"band": "conduction", "at": "Γ", "from_the_edge_when_undoped_eV": -0.043, "change_eV": null}, {"band": "conduction", "at": "0.81 of the way from Γ to X", "from_the_edge_when_undoped_eV": 0.323, "change_eV": 0.042}], "conduction_band_at_the_level_that_one_electron_for_each_dopant_would_reach": {"slope_over_the_undoped_band's": 0.9, "at_each_pair_of_k_points": [0.78, 0.9, 0.91, 0.9], "with_only_the_seven_nearest_put_down_to_the_array": 0.85, "with_the_array's_own_slowing": 0.77, "weight_kept_percent": 75, "on_the_dopant_percent": 5.5, "mostly_in_its_shell": "s", "on_the_replaced_atom_when_undoped_percent": 1.6}, "scattering_potential_for_electrons_eV_ang3": 210.0, "notes": ["The cell's own gap is narrower than that between these edges, since other states lie between them.", "In this method the undoped conduction band has another state 0.03 eV further into the gap than the edge that is followed, and so a narrower gap than is given."]}, "r²SCAN, a meta-GGA": {"k_mesh": "6×6×6, shifted off Γ", "spin": "It was run without spin.", "outcome": "It adds no carriers of its own, but the cell has no gap, and so is a semimetal.", "undoped_gap_eV": 0.448, "gap_change_eV": -0.069, "conduction_edge": {"shift_eV": -0.09, "weight_kept_percent": 94, "on_the_dopant_percent": 1.2, "split_between": [{"shift_eV": -0.575, "weight_percent": 10}, {"shift_eV": -0.038, "weight_percent": 71}, {"shift_eV": 0.013, "weight_percent": 13}]}, "valence_edge": {"shift_eV": -0.021, "weight_kept_percent": 96, "on_the_dopant_percent": 1.3}, "gap_between_the_cell's_filled_and_empty_bands_at_the_k_points_run_eV": 0.0, "next_valleys": [{"band": "conduction", "at": "Γ", "from_the_edge_when_undoped_eV": -0.061, "change_eV": null}, {"band": "conduction", "at": "0.81 of the way from Γ to X", "from_the_edge_when_undoped_eV": 0.346, "change_eV": 0.033}], "conduction_band_at_the_level_that_one_electron_for_each_dopant_would_reach": {"slope_over_the_undoped_band's": 0.89, "at_each_pair_of_k_points": [0.8, 0.9, 0.9, 0.89], "with_only_the_seven_nearest_put_down_to_the_array": 0.84, "with_the_array's_own_slowing": 0.75, "weight_kept_percent": 73, "on_the_dopant_percent": 5.8, "mostly_in_its_shell": "s", "on_the_replaced_atom_when_undoped_percent": 1.6}, "scattering_potential_for_electrons_eV_ang3": 220.0, "notes": ["The cell's own gap is narrower than that between these edges, since other states lie between them.", "In this method the undoped conduction band has another state 0.06 eV further into the gap than the edge that is followed, and so a narrower gap than is given."]}, "TASK, a meta-GGA made for band gaps": {"k_mesh": "6×6×6, shifted off Γ", "spin": "It was run without spin.", "outcome": "It gives no free carriers.", "undoped_gap_eV": 0.786, "gap_change_eV": -0.085, "conduction_edge": {"shift_eV": -0.105, "weight_kept_percent": 93, "on_the_dopant_percent": 1.3, "split_between": [{"shift_eV": -0.646, "weight_percent": 10}, {"shift_eV": -0.05, "weight_percent": 70}, {"shift_eV": 0.012, "weight_percent": 13}]}, "valence_edge": {"shift_eV": -0.02, "weight_kept_percent": 97, "on_the_dopant_percent": 1.2}, "gap_between_the_cell's_filled_and_empty_bands_at_the_k_points_run_eV": 0.16, "next_valleys": [{"band": "conduction", "at": "Γ", "from_the_edge_when_undoped_eV": -0.077, "change_eV": null}, {"band": "conduction", "at": "0.81 of the way from Γ to X", "from_the_edge_when_undoped_eV": 0.439, "change_eV": -0.007}], "conduction_band_at_the_level_that_one_electron_for_each_dopant_would_reach": {"slope_over_the_undoped_band's": 0.87, "at_each_pair_of_k_points": [0.71, 0.9, 0.89], "with_only_the_seven_nearest_put_down_to_the_array": 0.83, "with_the_array's_own_slowing": 0.75, "weight_kept_percent": 77, "on_the_dopant_percent": 5.3, "mostly_in_its_shell": "s", "on_the_replaced_atom_when_undoped_percent": 1.6}, "scattering_potential_for_electrons_eV_ang3": 240.0, "notes": ["The cell's own gap is narrower than that between these edges, since other states lie between them.", "In this method the undoped conduction band has another state 0.08 eV further into the gap than the edge that is followed, and so a narrower gap than is given."]}, "LAK, a meta-GGA made for gaps and bonding": {"k_mesh": "6×6×6, shifted off Γ", "spin": "It was run without spin.", "outcome": "It gives no free carriers.", "undoped_gap_eV": 0.754, "gap_change_eV": -0.075, "conduction_edge": {"shift_eV": -0.092, "weight_kept_percent": 93, "on_the_dopant_percent": 1.4, "split_between": [{"shift_eV": -0.566, "weight_percent": 12}, {"shift_eV": -0.037, "weight_percent": 70}, {"shift_eV": 0.063, "weight_percent": 11}]}, "valence_edge": {"shift_eV": -0.017, "weight_kept_percent": 97, "on_the_dopant_percent": 1.2}, "gap_between_the_cell's_filled_and_empty_bands_at_the_k_points_run_eV": 0.205, "next_valleys": [{"band": "conduction", "at": "Γ", "from_the_edge_when_undoped_eV": 0.032, "change_eV": null}, {"band": "conduction", "at": "0.81 of the way from Γ to X", "from_the_edge_when_undoped_eV": 0.301, "change_eV": 0.03}], "conduction_band_at_the_level_that_one_electron_for_each_dopant_would_reach": {"slope_over_the_undoped_band's": 0.87, "at_each_pair_of_k_points": [0.74, 0.89, 0.88], "with_only_the_seven_nearest_put_down_to_the_array": 0.82, "with_the_array's_own_slowing": 0.74, "weight_kept_percent": 77, "on_the_dopant_percent": 5.2, "mostly_in_its_shell": "s", "on_the_replaced_atom_when_undoped_percent": 1.6}, "scattering_potential_for_electrons_eV_ang3": 230.0, "notes": ["The cell's own gap is narrower than that between these edges, since other states lie between them."]}, "agreement": "The methods agree on the number of free carriers. At the undoped lattice the gap narrows in HSE06, r²SCAN, TASK and LAK."}, "run_times": ["PBEsol relaxation of a doped cell in VASP, 6 runs (64 atoms): 217 to 432 s each on 8 vCPUs (AMD EPYC).", "r²SCAN relaxation of a doped cell in VASP (64 atoms): 347 s on 16 vCPUs (AMD EPYC).", "r²SCAN relaxation of a doped cell in VASP (64 atoms): 1,123 s on 32 vCPUs (AMD EPYC).", "r²SCAN stress of the doped cell in VASP (64 atoms): 696 s on 16 vCPUs (AMD EPYC).", "r²SCAN stress of the undoped cell in VASP (64 atoms): 1,001 s on 16 vCPUs (AMD EPYC).", "r²SCAN bands of the doped cell in VASP (64 atoms): 630 s on 32 vCPUs (AMD EPYC).", "r²SCAN bands of the undoped cell in VASP (64 atoms): 387 s on 32 vCPUs (AMD EPYC).", "TASK bands of the doped cell in VASP (64 atoms): 400 s on 32 vCPUs (AMD EPYC).", "TASK bands of the undoped cell in VASP (64 atoms): 327 s on 32 vCPUs (AMD EPYC).", "LAK bands of the doped cell in VASP (64 atoms): 424 s on 32 vCPUs (AMD EPYC).", "LAK bands of the undoped cell in VASP (64 atoms): 524 s on 32 vCPUs (AMD EPYC).", "HSE06 bands of the doped cell in VASP (64 atoms): 1,280 s on 32 vCPUs (AMD EPYC).", "HSE06 bands of the undoped cell in VASP (64 atoms): 1,553 s on 32 vCPUs (AMD EPYC)."]}